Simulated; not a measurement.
{"formula": "Ni3S", "space_group": "C2", "property": "electric field gradients and quadrupole couplings", "method": {"name": "r²SCAN", "program": "our DFT code", "known_error": "In our tests on 74 crystals, none a known magnet or with a U, 83 quadrupole couplings lay typically 10% from the measured ones, but small ones can be far off, and in four salts with nearly degenerate d orbitals Fe's Mössbauer splittings were mostly 1.6 to 3 times too large."}, "notes": ["The gradients are for atoms at rest. Vzz is the tensor's principal value of largest size. A coupling is the size of eQVzz/h, for the isotope's tabulated quadrupole moment Q (Stone, IAEA, INDC(NDS)-0833, 2021). A site's number counts its element's sites in the structure's order.", "The gradients are those of the magnetic state, whose order, uneven filling of the orbitals or slight distortion can give a site a gradient or an asymmetry that the structure's symmetry forbids. Where it makes a site's atoms differ, the largest is given. An NQR line leaves out the hyperfine field of that order, which would split it."], "caution": "Some of these results are doubtful; see the notes after them.", "values": {"sites": {"Ni1": {"Vzz_1e21_V_per_m2": 6.84, "asymmetry": 0.13, "isotope": "61Ni", "quadrupole_coupling_size_MHz": 26.8, "highest_NQR_line_MHz": 13.4}, "Ni2": {"Vzz_1e21_V_per_m2": 4.58, "asymmetry": 0.5, "isotope": "61Ni", "quadrupole_coupling_size_MHz": 17.9, "highest_NQR_line_MHz": 9.33}, "Ni3": {"Vzz_1e21_V_per_m2": -5.29, "asymmetry": 0.43, "isotope": "61Ni", "quadrupole_coupling_size_MHz": 20.7, "highest_NQR_line_MHz": 10.7}, "S": {"Vzz_1e21_V_per_m2": -2.25, "asymmetry": 0.17, "Vzz_axis": "at 56° to its shortest bond (to Ni)", "isotope": "33S", "quadrupole_coupling_size_MHz": 3.77, "highest_NQR_line_MHz": 1.89}}}, "structure": {"cell": {"a": 7.258, "b": 4.097, "c": 6.403, "beta": 100.84}, "sites": [["Ni", "4c", 0.0323, 0, 0.1926], ["Ni", "4c", 0.1614, 0.5287, 0.9914], ["Ni", "4c", 0.184, 0.76, 0.5793], ["S", "4c", 0.1958, 0.2589, 0.7103]], "relaxed_in": "r²SCAN", "starting_structure": "a calculated one from the Alexandria database"}, "ground_state": {"method": "r²SCAN", "program": "our DFT code", "energy_above_hull_meV_per_atom": 120, "magnetic_order": "ferromagnetic", "kind_of_order_is_decided_in_this_method": false}, "notes_on_the_results": {"notes": ["By Löwdin's projections, S's p orbital along the axis of Vzz holds 1.55 electrons, and the two across it 1.50 each on average. These counts move charge from anions to cations, so they compare only between sites with like neighbours, and to about 0.03 electron. In our tests an imbalance of under 0.2 electron followed the gradient poorly.", "The gradient at Ni1, Ni2 and Ni3 is less sure than the known error says. In our repeats of gradients over 0.3 × 10²¹ V/m² that passed our other checks, our DFT code's and VASP's sizes differed by over a quarter at 17 of 48 sites of Ni and 12 of 44 of Ir, against 4% of all others.", "At Ni1, Ni2 and Ni3, a coarser mesh of k-points may change the gradient by up to a quarter, or by 0.04 × 10²¹ V/m² where it is small.", "The remaining notes are on the crystal's structure and ground state.", "The magnetic order is undecided, since the lowest states are too close to rank with confidence. DFT often gives a metal weak moments that the real one lacks, so this one's may not be real."]}, "run_times": {"this_property": ["Our DFT code, r²SCAN single point with electric field gradients, 2 runs (8 atoms, spin-polarised): 4.4 min (2,160 k-points) and 12 min (4,400 k-points) on 16 vCPUs (Intel Xeon).", "Our DFT code, r²SCAN single point (8 atoms, 960 k-points, spin-polarised): 2.8 min on 16 vCPUs (Intel Xeon).", "Together these used 5.0 vCPU-hours."]}}